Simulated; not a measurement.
{"series": "Responses to fields and strains: ZnO with n Ca on cation sites, in a cell of 48 formula units, as a film at -3% strain", "what_changes": "the number n", "about": "These values are gathered from the members' own records, and the series may have further members that aren't given here. A pair of members is compared in the methods that have both. The methods disagree on it if two put it in opposite orders, each by more than any stated margin, and it's otherwise too close to tell if one is within that margin. Signs are counted likewise. A percentage is null where the mean size is within the margin. Agreement between methods doesn't show that they're right.", "quantities": [{"quantity": "the wurtzite phase's static permittivity along c", "methods_and_checks": ["DFT, for one domain at 0 K, from structures that the learned potential PET-MAD proposed. Each functional has its own relaxations. Against measurements, the static permittivity of stress-free cells in r²SCAN+rVV10 had errors of +12 to +18% (2 values) in ZnO and its alloys."], "members": [{"member": "n = 0 (Zn48O48)", "r²SCAN+rVV10": 8.94, "r²SCAN": 9.05, "PBEsol": 10.27, "LDA": 9.55}, {"member": "n = 4 (Zn44Ca4O48)", "r²SCAN+rVV10": 8.89, "r²SCAN": 9.01, "PBEsol": 9.95, "LDA": 9.32}, {"member": "n = 12 (Zn36Ca12O48)", "r²SCAN+rVV10": 9.12, "r²SCAN": 9.17, "PBEsol": 9.79, "LDA": 9.34}], "agreement": {"margin": 0.05, "all methods": {"on_each_member's_sign": {"agree": 3, "disagree": 0}, "on_each_pair's_order": {"agree": 0, "disagree": 2, "too_close_to_tell": 1}}, "r²SCAN against r²SCAN+rVV10": {"on_each_member's_sign": {"agree": 3, "disagree": 0}, "on_each_pair's_order": {"agree": 2, "disagree": 0, "too_close_to_tell": 1}, "mean_difference": 0.0933, "mean_absolute_difference_as_percent_of_the_mean_size": 1.0, "mean_absolute_difference_in_changes_between_members_as_percent_of_their_mean_size": 30.4}, "PBEsol against r²SCAN+rVV10": {"on_each_member's_sign": {"agree": 3, "disagree": 0}, "on_each_pair's_order": {"agree": 0, "disagree": 2, "too_close_to_tell": 1}, "mean_difference": 1.02, "mean_absolute_difference_as_percent_of_the_mean_size": 11.4, "mean_absolute_difference_in_changes_between_members_as_percent_of_their_mean_size": 287.0}, "LDA against r²SCAN+rVV10": {"on_each_member's_sign": {"agree": 3, "disagree": 0}, "on_each_pair's_order": {"agree": 0, "disagree": 1, "too_close_to_tell": 2}, "mean_difference": 0.42, "mean_absolute_difference_as_percent_of_the_mean_size": 4.7, "mean_absolute_difference_in_changes_between_members_as_percent_of_their_mean_size": 169.6}}}, {"quantity": "the wurtzite phase's e33, in C/m²", "methods_and_checks": ["DFT, for one domain at 0 K, from structures that the learned potential PET-MAD proposed. Each functional has its own relaxations. Against measurements, the constants e of stress-free cells in r²SCAN+rVV10 had errors of +9 to +43% (3 values) in ZnO and its alloys."], "members": [{"member": "n = 0 (Zn48O48)", "r²SCAN+rVV10": 1.0, "r²SCAN": 0.95, "PBEsol": 0.94, "LDA": 1.02}, {"member": "n = 4 (Zn44Ca4O48)", "r²SCAN+rVV10": 1.02, "r²SCAN": 0.96, "PBEsol": 0.92, "LDA": 1.0}, {"member": "n = 12 (Zn36Ca12O48)", "r²SCAN+rVV10": 1.26, "r²SCAN": 1.17, "PBEsol": 1.09, "LDA": 1.2}], "agreement": {"margin": 0.015, "all methods": {"on_each_member's_sign": {"agree": 3, "disagree": 0}, "on_each_pair's_order": {"agree": 2, "disagree": 1}}, "r²SCAN against r²SCAN+rVV10": {"on_each_member's_sign": {"agree": 3, "disagree": 0}, "on_each_pair's_order": {"agree": 2, "disagree": 0, "too_close_to_tell": 1}, "mean_difference": -0.0667, "mean_absolute_difference_as_percent_of_the_mean_size": 6.1, "mean_absolute_difference_in_changes_between_members_as_percent_of_their_mean_size": 15.4}, "PBEsol against r²SCAN+rVV10": {"on_each_member's_sign": {"agree": 3, "disagree": 0}, "on_each_pair's_order": {"agree": 2, "disagree": 1}, "mean_difference": -0.11, "mean_absolute_difference_as_percent_of_the_mean_size": 10.1, "mean_absolute_difference_in_changes_between_members_as_percent_of_their_mean_size": 42.3}, "LDA against r²SCAN+rVV10": {"on_each_member's_sign": {"agree": 3, "disagree": 0}, "on_each_pair's_order": {"agree": 2, "disagree": 1}, "mean_difference": -0.02, "mean_absolute_difference_as_percent_of_the_mean_size": 3.0, "mean_absolute_difference_in_changes_between_members_as_percent_of_their_mean_size": 30.8}}}, {"quantity": "the wurtzite phase's d33 with its plane clamped, in pm/V", "methods_and_checks": ["DFT, for one domain at 0 K, from structures that the learned potential PET-MAD proposed. Each functional has its own relaxations. Against measurements, the constants d of stress-free cells in r²SCAN+rVV10 had errors of +71 to +122% (2 values) in ZnO and its alloys."], "members": [{"member": "n = 0 (Zn48O48)", "r²SCAN+rVV10": 3.45, "r²SCAN": 3.31, "PBEsol": 3.38, "LDA": 3.31}, {"member": "n = 4 (Zn44Ca4O48)", "r²SCAN+rVV10": 4.02, "r²SCAN": 3.84, "PBEsol": 3.73, "LDA": 3.68}, {"member": "n = 12 (Zn36Ca12O48)", "note": "Its own record lists a doubt. The wurtzite phase's softest strain has a modulus of 20 GPa in r²SCAN+rVV10, 23 GPa in r²SCAN, 23 GPa in PBEsol and 22 GPa in LDA, so the constants d that involve it are uncertain.", "r²SCAN+rVV10": 6.86, "r²SCAN": 6.22, "PBEsol": 5.78, "LDA": 6.0}], "agreement": {"margin": 0.05, "all methods": {"on_each_member's_sign": {"agree": 3, "disagree": 0}, "on_each_pair's_order": {"agree": 3, "disagree": 0}}, "r²SCAN against r²SCAN+rVV10": {"on_each_member's_sign": {"agree": 3, "disagree": 0}, "on_each_pair's_order": {"agree": 3, "disagree": 0}, "mean_difference": -0.32, "mean_absolute_difference_as_percent_of_the_mean_size": 6.7, "mean_absolute_difference_in_changes_between_members_as_percent_of_their_mean_size": 14.7}, "PBEsol against r²SCAN+rVV10": {"on_each_member's_sign": {"agree": 3, "disagree": 0}, "on_each_pair's_order": {"agree": 3, "disagree": 0}, "mean_difference": -0.48, "mean_absolute_difference_as_percent_of_the_mean_size": 10.0, "mean_absolute_difference_in_changes_between_members_as_percent_of_their_mean_size": 29.6}, "LDA against r²SCAN+rVV10": {"on_each_member's_sign": {"agree": 3, "disagree": 0}, "on_each_pair's_order": {"agree": 3, "disagree": 0}, "mean_difference": -0.447, "mean_absolute_difference_as_percent_of_the_mean_size": 9.4, "mean_absolute_difference_in_changes_between_members_as_percent_of_their_mean_size": 21.1}}}, {"quantity": "the wurtzite phase's thickness coupling kt², in %", "methods_and_checks": ["DFT, for one domain at 0 K, from structures that the learned potential PET-MAD proposed. Each functional has its own relaxations. This quantity wasn't checked against measurements in ZnO."], "members": [{"member": "n = 0 (Zn48O48)", "r²SCAN+rVV10": 4.2, "r²SCAN": 3.8, "PBEsol": 3.4, "LDA": 3.8}, {"member": "n = 4 (Zn44Ca4O48)", "r²SCAN+rVV10": 5.0, "r²SCAN": 4.4, "PBEsol": 3.8, "LDA": 4.3}, {"member": "n = 12 (Zn36Ca12O48)", "r²SCAN+rVV10": 9.7, "r²SCAN": 8.2, "PBEsol": 6.7, "LDA": 8.0}], "agreement": {"margin": 0.15, "all methods": {"on_each_member's_sign": {"agree": 3, "disagree": 0}, "on_each_pair's_order": {"agree": 3, "disagree": 0}}, "r²SCAN against r²SCAN+rVV10": {"on_each_member's_sign": {"agree": 3, "disagree": 0}, "on_each_pair's_order": {"agree": 3, "disagree": 0}, "mean_difference": -0.833, "mean_absolute_difference_as_percent_of_the_mean_size": 13.2, "mean_absolute_difference_in_changes_between_members_as_percent_of_their_mean_size": 20.0}, "PBEsol against r²SCAN+rVV10": {"on_each_member's_sign": {"agree": 3, "disagree": 0}, "on_each_pair's_order": {"agree": 3, "disagree": 0}, "mean_difference": -1.67, "mean_absolute_difference_as_percent_of_the_mean_size": 26.5, "mean_absolute_difference_in_changes_between_members_as_percent_of_their_mean_size": 40.0}, "LDA against r²SCAN+rVV10": {"on_each_member's_sign": {"agree": 3, "disagree": 0}, "on_each_pair's_order": {"agree": 3, "disagree": 0}, "mean_difference": -0.933, "mean_absolute_difference_as_percent_of_the_mean_size": 14.8, "mean_absolute_difference_in_changes_between_members_as_percent_of_their_mean_size": 23.6}}}, {"quantity": "the wurtzite phase's C33, in GPa", "methods_and_checks": ["DFT, for one domain at 0 K, from structures that the learned potential PET-MAD proposed. Each functional has its own relaxations. Against measurements, the stiffness of stress-free cells in r²SCAN+rVV10 had errors of −19 to +14% (5 values) in ZnO and its alloys."], "members": [{"member": "n = 0 (Zn48O48)", "r²SCAN+rVV10": 290.0, "r²SCAN": 286.0, "PBEsol": 279.0, "LDA": 308.0}, {"member": "n = 4 (Zn44Ca4O48)", "r²SCAN+rVV10": 254.0, "r²SCAN": 251.0, "PBEsol": 248.0, "LDA": 272.0}, {"member": "n = 12 (Zn36Ca12O48)", "r²SCAN+rVV10": 184.0, "r²SCAN": 188.0, "PBEsol": 188.0, "LDA": 200.0}], "agreement": {"margin": 1.5, "all methods": {"on_each_member's_sign": {"agree": 3, "disagree": 0}, "on_each_pair's_order": {"agree": 3, "disagree": 0}}, "r²SCAN against r²SCAN+rVV10": {"on_each_member's_sign": {"agree": 3, "disagree": 0}, "on_each_pair's_order": {"agree": 3, "disagree": 0}, "mean_difference": -1.0, "mean_absolute_difference_as_percent_of_the_mean_size": 1.5, "mean_absolute_difference_in_changes_between_members_as_percent_of_their_mean_size": 7.5}, "PBEsol against r²SCAN+rVV10": {"on_each_member's_sign": {"agree": 3, "disagree": 0}, "on_each_pair's_order": {"agree": 3, "disagree": 0}, "mean_difference": -4.33, "mean_absolute_difference_as_percent_of_the_mean_size": 2.9, "mean_absolute_difference_in_changes_between_members_as_percent_of_their_mean_size": 14.2}, "LDA against r²SCAN+rVV10": {"on_each_member's_sign": {"agree": 3, "disagree": 0}, "on_each_pair's_order": {"agree": 3, "disagree": 0}, "mean_difference": 17.3, "mean_absolute_difference_as_percent_of_the_mean_size": 7.1, "mean_absolute_difference_in_changes_between_members_as_percent_of_their_mean_size": 1.9}}}]}